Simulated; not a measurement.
{"formula": "Ag8SnSe6", "space_group": "Pmn2_1", "property": "surface energy and band edges", "of": {"face": "(0 0 1)", "terminations": ["Se, with Se at 0.10 Å and 2 Ag at 0.27 Å beneath it as cut", "Se, with 2 Ag at 0.22 Å beneath it as cut"]}, "method": {"name": "r²SCAN on a slab", "program": "dft"}, "notes": ["The slab's two sides differ, so its energy and stress are their means, and any pair of numbers is in the order of the terminations.", "The slab is bare and stoichiometric. A learned potential (PET-OMat) chose its cut.", "The values leave out spin–orbit coupling.", "The remaining notes are on the crystal's structure and ground state.", "r²SCAN puts Cu's and Ag's filled d levels too high, so such a compound's gap is typically 0.6 to 1.1 eV too narrow, and can close."], "caution": "Some of these results are doubtful; see the notes after them.", "structure": {"cell": {"a": 8.057, "b": 7.843, "c": 11.028}, "sites": [["Ag", "2a", 0, 0.1224, 0], ["Ag", "2a", 0, 0.2096, 0.4288], ["Ag", "4b", 0.2181, 0.6663, 0.0978], ["Ag", "4b", 0.212, 0.612, 0.8244], ["Ag", "4b", 0.1921, 0.0338, 0.2226], ["Sn", "2a", 0, 0.7486, 0.475], ["Se", "2a", 0, 0.3128, 0.2031], ["Se", "2a", 0, 0.5007, 0.6225], ["Se", "2a", 0, 0.7915, 0.9561], ["Se", "2a", 0, 1.0051, 0.613], ["Se", "4b", 0.2405, 0.2538, 0.8479]], "relaxed_in": "r²SCAN", "starting_structure": "a measured one from the Crystallography Open Database", "slab": {"atoms": 60, "thickness_A": 22.1, "surface_cell": {"a": 7.84, "b": 8.06, "gamma": 90.0}}}, "values": {"mean_surface_energy_J_per_m2": null, "ionisation_energy_eV": null, "electron_affinity_eV": null}, "ground_state": {"method": "r²SCAN", "program": "dft", "energy_above_hull_meV_per_atom": 0, "magnetic_order": "none"}, "notes_on_the_results": {"notes": ["As cut, the slab seems to have an electric field inside, from a polar cut or from charge that passes between its sides, and it wasn't relaxed. Another termination of this face needn't have one. Such a field tilts a slab's levels, and makes its energy depend on its thickness. So its figures are unreliable, and none is given as a value.", "The cut breaks 11.1 Ag–Se (2.69 to 2.94 Å) bonds per nm², besides 9.5 Ag–Ag (2.98 to 3.36 Å) and 3.2 Ag–Se (3.48 Å) contacts, for the two new faces together.", "The remaining notes are on the crystal's structure and ground state.", "The crystal's relaxation moved far from the starting structure."], "on_the_method": {"known_error": "None applies, since it gives no value."}}, "run_times": {"this_property": ["The learned potential PET-OMat, first guess at the structure, which DFT may not use (30 atoms): 13 s on 4 vCPUs (AMD EPYC).", "The learned potential PET-OMat, screening and relaxations of candidate slabs, 4 runs (at most 128 atoms): from 1.7 min (1 face) to 12 min (12 faces) on 16 vCPUs, summing to 20 min.", "r²SCAN relaxation in a fixed cell, 6 runs (cell with vacuum): from 40 s (60 atoms, 6 k-points, 6 steps) to 2.6 min (90 atoms, 6 k-points, 8 steps) on 16 vCPUs, summing to 9.3 min.", "r²SCAN single point, 14 runs: from 20 s (30 atoms, 54 k-points) to 4.6 min (60 atoms, 49 k-points, cell with vacuum) on 16 vCPUs, summing to 19 min.", "r²SCAN single point with band energies, 4 runs: from 23 s (30 atoms, 36 k-points, bands at 1 k-point) to 12 min (90 atoms, 12 k-points, bands at 14 k-points, cell with vacuum) on 16 vCPUs, summing to 18 min.", "r²SCAN single point with band energies (30 atoms, 24 k-points, bands at 1 k-point): 84 s on 4 vCPUs (Intel Xeon).", "HSE06 single point with band energies (30 atoms, 24 k-points, bands at 1 k-point): 2.4 min on 32 vCPUs (Intel Xeon).", "HSE06 single point (30 atoms, 24 k-points): 3.8 min on 32 vCPUs (AMD EPYC).", "HSE06 single point (60 atoms, 4 k-points, cell with vacuum): 11 min on 16 vCPUs (Intel Xeon).", "Together these used 24 vCPU-hours.", "These runs were for 4 cuts of its faces together."]}}